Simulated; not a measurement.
{"formula": "Cu2MnGeTe4", "space_group": "I-42m", "property": "a calculation that gave no result", "of": {"calculation": "the vibrations' shifts with pressure"}, "method": {"name": "the vibrations' shifts with pressure, for the crystal as relaxed in r²SCAN+rVV10", "program": "dft"}, "notes": ["The remaining notes are on the crystal's structure and ground state.", "The ground state's band edges weren't searched for again with spin–orbit coupling, so its gap with that may be too wide. The ground state's two gaps alone don't show whether spin–orbit coupling has inverted the bands.", "r²SCAN+rVV10 can choose the wrong magnetic order, or give one to a crystal that really has none."], "caution": "The crystal's structure or ground state is in some doubt; see the notes after the results.", "structure": {"cell": {"a": 6.079, "c": 11.873}, "sites": [["Cu", "4d", 0, 0.5, 0.25], ["Mn", "2a", 0, 0, 0], ["Ge", "2b", 0, 0, 0.5], ["Te", "8i", 0.2433, 0.2433, 0.3658]], "relaxed_in": "r²SCAN+rVV10", "starting_structure": "a calculated one from the Materials Project"}, "ground_state": {"method": "r²SCAN+rVV10", "program": "dft", "energy_above_hull_meV_per_atom": 26, "magnetic_order": "antiferromagnetic"}, "notes_on_the_results": {"notes": ["It was stopped before it finished.", "The remaining notes are on the crystal's structure and ground state.", "Calculated moments can open a gap as narrow as this crystal's in one that is really a metal, as r²SCAN's do in TaSe₂, though a real gap may also be wider."]}, "run_times": {"this_calculation": ["r²SCAN+rVV10 relaxation in a fixed cell, 7 runs (16 atoms, 98 k-points, spin-polarised): from 34 s (1 step) to 69 s (4 steps) on 16 vCPUs (AMD EPYC), summing to 6.5 min.", "r²SCAN+rVV10 finite-difference Γ-point phonons with their ground state (16 atoms, 98 k-points, spin-polarised): 20 min on 16 vCPUs (Intel Xeon).", "r²SCAN+rVV10 finite-difference Γ-point phonons with their ground state, unfinished (16 atoms, 400 k-points, spin-polarised): 16 h on 16 vCPUs (Intel Xeon).", "Together these used 265 vCPU-hours."]}}